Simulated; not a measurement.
{"formula": "Sr3PdAs4", "space_group": "Immm", "property": "band gap", "method": {"name": "HSE06, without phonons or spin–orbit coupling", "program": "dft", "known_error": "In our tests HSE06 closed several narrow gaps, of up to 0.3 eV, and an optical one of 0.75 eV. A zero can also be false where the real crystal has a lower symmetry."}, "structure": {"cell": {"a": 4.752, "b": 5.812, "c": 15.572}, "sites": [["Sr", "2a", 0, 0, 0], ["Sr", "4j", 0.5, 0, 0.3089], ["Pd", "2c", 0.5, 0.5, 0], ["As", "8l", 0, 0.2859, 0.3801]], "relaxed_in": "r²SCAN+rVV10", "starting_structure": "a calculated one from the Alexandria database"}, "values": {"band_gap_eV": 0.0}, "ground_state": {"method": "r²SCAN+rVV10", "program": "dft", "energy_above_hull_meV_per_atom": 50, "band_gap_eV": 0.0, "magnetic_order": "none"}, "notes_on_the_results": {"notes": ["The valence and conduction bands overlap, by at least 0.06 eV."]}, "run_times": {"this_property": ["HSE06 single point with band energies (8 atoms, 72 k-points, bands at 8 k-points): 22 s on 16 vCPUs (AMD EPYC)."]}}